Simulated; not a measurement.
{"formula": "PdPt3Se8", "space_group": "R-3m", "property": "Bader charges", "method": {"name": "r²SCAN+rVV10, with Bader's analysis of the density", "program": "our DFT code", "known_error": "In our tests on over 100 crystals, our DFT code's and VASP's mean charges of an element differed by 0.01 e in the median, and by about 0.3 e at most, in perchlorates, where our DFT code's match a calculation with all the electrons."}, "notes": ["A Bader charge is not an oxidation state: in a salt it's usually smaller, and in an alloy it also counts how the atoms share the space.", "Our own script averages the atoms' charges, and gives any maximum of the density on a bond between two like atoms of a non-metal or metalloid to those atoms.", "Electrons between the atoms, as in an electride, count as an atom's unless the density has a maximum there.", "The values leave out spin–orbit coupling."], "caution": "The crystal's structure or ground state is in some doubt; see the notes after the results.", "structure": {"cell": {"a": 7.375, "c": 17.226}, "sites": [["Pd", "3a", 0, 0, 0], ["Pt", "9e", 0.5, 0, 0], ["Se", "6c", 0, 0, 0.2564], ["Se", "18h", 0.1662, 0.8338, 0.5897]], "relaxed_in": "r²SCAN+rVV10", "starting_structure": "a calculated one from the Alexandria database"}, "values": {"mean_charges_e": {"Pd": 0.32, "Pt": 0.18, "Se": -0.11}, "mean_basin_volumes_Å3": {"Pd": 15.5, "Pt": 17.5, "Se": 25.3}}, "ground_state": {"method": "r²SCAN+rVV10", "program": "our DFT code", "energy_above_hull_meV_per_atom": 18, "magnetic_order": "none"}, "repeats": [{"of": "Bader's analysis", "report": ["The program critic2 divided VASP's r²SCAN+rVV10 density of our DFT code's structure among the atoms by Bader's method.", "Bader charges, in e, as each element's mean: Pd +0.30, Pt +0.17 and Se −0.10."]}], "notes_on_the_results": {"notes": ["The remaining notes are on the crystal's structure and ground state.", "The crystal's relaxation began in space group C2/m with 12 atoms in the primitive cell, and ended within 0.03 Å of the higher symmetry of space group R-3m.", "The ground state's bands, in r²SCAN+rVV10, touch or overlap only slightly, and that functional can close a real gap."]}, "run_times": {"this_property": ["Our DFT code, r²SCAN+rVV10 single point with Bader charges (12 atoms, 7×7×7 k-mesh): 18 s on 16 vCPUs (AMD EPYC)."]}}